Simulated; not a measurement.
{"formula": "BP", "space_group": "F-43m", "property": "the elastic constants, and the bulk, shear and Young's moduli", "method": {"name": "small strains, starting from the crystal as relaxed in r²SCAN+D3", "program": "our DFT code", "run_in": "r²SCAN+D3", "as_run": ["Our DFT code strained the relaxed crystal, in r²SCAN+D3."], "in_general": "The cell is strained slightly along each independent direction, its atoms are relaxed, and the elastic constants are read from the stresses, in the ground state's own method and magnetic order. The moduli are Hill's means for a dense polycrystal at 0 K. They say how a perfect crystal gives at first, and nothing of when it yields or breaks. Our DFT code, VASP or ABINIT gives the forces and stresses, and our own scripts fit the constants to them. Outside our DFT code they also relax the atoms, and they correct VASP's stress for its cutoff."}, "notes": ["Our DFT code strained the relaxed crystal, in r²SCAN+D3."], "values": {"bulk_modulus_in_GPa": 173, "shear_modulus_in_GPa": 177, "Young's_modulus_in_GPa": 396}, "structure": {"cell": {"a": 4.518}, "sites": [["B", "4a", 0, 0, 0], ["P", "4c", 0.25, 0.25, 0.25]], "relaxed_in": "r²SCAN+D3", "starting_structure": "a measured one from the Crystallography Open Database"}, "notes_on_the_results": {"notes": ["Elastic constants in GPa (atoms relaxed under strains of about 1%): C₁₁ = 367, C₁₂ = 75.9, C₄₄ = 202.", "A polycrystal, by Hill's mean: bulk modulus 173 GPa, shear modulus 177 GPa, Young's modulus 396 GPa, Poisson's ratio 0.12."]}, "run_times": {"this_calculation": ["Our DFT code, r²SCAN+D3 relaxation in a fixed cell for the elastic constants, 2 runs (2 atoms, 9×9×9 k-mesh, 3 steps): 5 s each on 4 vCPUs (Intel Xeon)."]}}